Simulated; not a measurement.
{"title": "Later ligand exchange, on hydroxylated α-Al₂O₃(0001), with 15.3 bridging OH per nm²: first Al(iBu)₃ binds at O–H and loses iBu as isobutane; and in this step the grafted group loses iBu as isobutane to another O–H", "sort": "later ligand exchange", "process": "Steps of this sort occur in a precursor's half-cycle of atomic layer deposition. These molecules and this surface are one of many combinations that were calculated for comparison, and need not be a working process.", "equation": "O–H* + O–Al(iBu)₂* → (O)₂Al(iBu)* + isobutane", "notation": "A star marks what is bound to the surface. The atoms before a grafted atom count the surface's hydrogens that its ligands have taken, and it may be bonded to more. iBu is isobutyl.", "surface": "hydroxylated α-Al₂O₃(0001), with 15.3 bridging OH per nm², carrying the product of O–H* + Al(iBu)₃ → O–Al(iBu)₂* + isobutane. Its Al atom is bonded to one O and one OH of the face's own", "molecules": ["Al(iBu)₃, triisobutylaluminium (TIBA)", "isobutane"], "series": [{"series": "on several surfaces: first Al(iBu)₃ binds at X–H and loses iBu as isobutane; and in this step the grafted group loses iBu as isobutane to another X–H", "what_changes": "the surface", "here": "hydroxylated α-Al₂O₃(0001), with 15.3 bridging OH per nm²"}, {"series": "on hydroxylated α-Al₂O₃(0001), with 15.3 bridging OH per nm²: first AlL₃ binds at O–H and loses L as HL; and in this step the grafted group loses L as HL to another O–H", "what_changes": "the ligand L", "here": "iBu"}, {"series": "on hydroxylated α-Al₂O₃(0001), with 15.3 bridging OH per nm²: Al(iBu)₃ loses one iBu after another, the first as it arrives from the gas", "what_changes": "the number of ligands already lost", "here": 1}], "method": {"slab": "The slab was cut from the bulk crystal, with 4 Al–O₃–Al layers, of which the lowest is held. Each outer Al was replaced by three H. Its back is bare and relaxed. The cell has r²SCAN+rVV10's own lattice constants. For this record DFT relaxed all but the 35 held atoms of the slab's 180 (Al₅₀C₈H₃₈O₈₄), in a periodic cell of 12.58 by 12.58 Å at 120° (1.37 nm²) that is 25 Å high. Any DFT that went into making the slab beforehand, as for its lattice constants, was done in our DFT code, another plane-wave PAW code.", "dft": "Plane-wave PAW DFT in VASP 6.6.1, with a cutoff of 500 eV, the Γ point alone, Gaussian smearing of 0.01 eV and a dipole correction. Each gas is one molecule in a box, at the same cutoff. The PAW datasets are VASP's Al, C_GW_new, H_GW and O_GW_new, whose projectors are applied in real space on slabs. Structures were converged on r²SCAN+rVV10's own forces, to 0.03 eV/Å unless a doubt says otherwise, by our optimiser, in which a learned potential only chooses the next point. Each energy is then a single point from a fresh start, with its total moment held at a whole number. Where a closed shell on a slab had orbitals that polarise easily, or a narrow gap, a start with opposed moments was tried too, and a triplet if that won, if the gap was narrow or, in r²SCAN+rVV10, if one atom had filled and empty levels close together. A molecule with a small gap was tried at other total moments. Other methods began from r²SCAN+rVV10's moments, and on a slab kept an open shell's total. The lowest state is given, and that search can miss a lower one. The values in HSE06-D3(BJ), rev-vdW-DF2 and RPBE are such single points on r²SCAN+rVV10's structures, and not those methods' own minima or saddles. RPBE has no dispersion term, so can put a state that dispersion binds, as it does a large adsorbed molecule, far too high. Short launches in RPBE start each run, seed its spins, and print the charges of r²SCAN+rVV10's orbitals, which they then hold still. Their energies and forces, of which VASP can warn, aren't used.", "search": "Paths were searched with the potential PET-MAD (PET-MAD-S 1.6, learned from r²SCAN without spin), with D3(BJ) added. From 18 choices of reacting atoms it relaxed 201 poses with the bonds half made, tried to climb from 32 of them to saddles, and drove the bonds from 20 other starts, and found 46 paths, repeats included. The choices were of these sorts: at an OH bonded to three Al, with that group's own hydrogen; at an OH bonded to two Al, with that group's own hydrogen; at an OH bonded to three Al, with the proton of a neighbour, an OH bonded to two Al; at an OH bonded to two Al, with the proton of a neighbour, an OH bonded to two Al. A second learned potential made 187 further searches for saddles. The path that is given began as the second potential's proposal. 10 of the lowest paths were then tried in DFT. The record gives one that runs downhill from the gas if there is one, and otherwise the lowest, preferring those without side reactions. Each saddle has a negative curvature in DFT, and was followed down on both sides. A lower path, or another reaction altogether, may exist.", "zero_point_terms": "They are harmonic, from the vibrations of 16 atoms at and around the reacting bonds, with all the others held. Each is for r²SCAN+rVV10's own states, and needn't suit a method whose value is between others. None is given for a value whose free molecule isn't wholly among those atoms. DFT's are from central differences of 0.03 Å, which soften the turning of an X–H, so that a free H₂'s or HF's reads up to about 200i cm⁻¹. "}, "known_errors": ["This sort of step missed our check against measurements. Against 4 measured apparent activation energies, of silanes with silica's OH and of water with Al–CH₃, with zero-point terms added, r²SCAN+rVV10 was off by 0.27 eV on average (31% of their mean size), and too low in 2. On the same structures the error was 0.26 eV (30%) in HSE06-D3(BJ), 0.28 eV (33%) in rev-vdW-DF2, 0.48 eV (56%) in RPBE. Of 5 differences over 0.3 eV between those cases, r²SCAN+rVV10 had the right sign in 3, and was off by 0.45 eV (55%) on average. One reference was measured in supercritical CO₂, and one is our slope through two measured rates. No barrier of a metal precursor, or on a nitride, was checked. As a rough test of energies, one molecule's ligand exchanges in r²SCAN+rVV10 released this share of a whole cycle's measured heat, which includes the film's condensation: 72% for Al₂O₃. These checks, and any counts of repeated searches, are from calculations in our DFT code, another code. On our DFT code's structures for 81 cases, VASP's barriers and energies differed from that code's by a mean 0.016 eV in r²SCAN+rVV10 (1.4% of their mean size), by 0.009 eV or less in HSE06-D3(BJ) and RPBE (under 1%), and by 0.031 eV in rev-vdW-DF2 (3%). In the 38 quickest of 64 cases that were repeated whole, r²SCAN+rVV10's values differed by a median 0.013 eV (1%). But three of those searches ended with another path or site, and had values up to fourfold, or 1.5 eV, apart.", "In 97 random steps of this kind, searched with one potential, a second search with twice the tries found a path more than 0.1 eV lower, or one with no barrier, in 16, where barriers averaged 0.9 eV. Three slower ones hadn't ended, and neither search can find a mechanism that wasn't among its routes.", "In our DFT code, a finer k-mesh moved barriers and reaction energies by under 0.01 eV on average (under 1%), and by 0.17 eV at most.", "Energies are electronic ones, extrapolated to no smearing, with no zero-point, thermal or entropy terms and no spin–orbit coupling. They hold for this slab and coverage, and the slab's size wasn't varied for this case."], "reacting_bonds": {"site_and_mechanism": "at an OH bonded to three Al, with the proton of a neighbour, an OH bonded to two Al", "bonds_to_form": ["H148–C171"], "bonds_to_break": ["O133–H148", "Al154–C171"]}, "outcome": "One saddle was found on the path.", "values": [{"quantity": "barrier", "definition": "The energy of the saddle less that of the surface before the step. The path itself starts 0.12 eV above the latter, and no barrier between those two was calculated.", "eV": {"r²SCAN+rVV10": 0.79, "HSE06-D3(BJ)": 0.86, "rev-vdW-DF2": 0.73, "RPBE": 0.74}, "agreement": "The slab's 3 methods with dispersion span 0.13 eV, or 16% of r²SCAN+rVV10's value.", "zero_point_term_to_add_eV": {"r²SCAN+rVV10": -0.13}}, {"quantity": "reverse barrier", "definition": "The energy of the saddle less that of the path's end.", "eV": {"r²SCAN+rVV10": 0.82, "HSE06-D3(BJ)": 0.9, "rev-vdW-DF2": 0.87, "RPBE": 1.34}, "agreement": "The slab's 3 methods with dispersion span 0.08 eV, or 10% of r²SCAN+rVV10's value.", "zero_point_term_to_add_eV": {"r²SCAN+rVV10": -0.12}}, {"quantity": "reaction energy", "definition": "The energy of the products apart less that of the surface before the step. It's negative where the step releases energy. The surface after was relaxed from this path's end, and may not be in its lowest form.", "eV": {"r²SCAN+rVV10": 0.37, "HSE06-D3(BJ)": 0.41, "rev-vdW-DF2": 0.24, "RPBE": -0.78}, "agreement": "The slab's 3 methods with dispersion agree on the sign, and span 0.17 eV, or 46% of r²SCAN+rVV10's value. RPBE, without dispersion, has the opposite sign to r²SCAN+rVV10."}, {"quantity": "reaction energy to the lowest product found", "definition": "The same equation's energy, to the lowest product of a separate search over sites and conformers, which a learned potential proposed and DFT relaxed. No path to that product was calculated. This case's series take this value. Its route or site, before it relaxed: at an OH bonded to three Al, with the proton of a neighbour, an OH bonded to two Al. In it O133 is bonded to Al154, Al107 and Al105; Al154 is bonded to O114, O133, O122 and C158.", "eV": {"r²SCAN+rVV10": -1.51, "HSE06-D3(BJ)": -1.44, "rev-vdW-DF2": -1.47, "RPBE": -2.33}, "agreement": "The slab's 3 methods with dispersion agree on the sign, and span 0.07 eV, or 5% of r²SCAN+rVV10's value. RPBE, without dispersion, has the same sign as r²SCAN+rVV10."}, {"quantity": "reaction energy before anything leaves", "definition": "The energy of the path's end less that of the surface before the step.", "eV": {"r²SCAN+rVV10": -0.03, "HSE06-D3(BJ)": -0.05, "rev-vdW-DF2": -0.13, "RPBE": -0.61}, "agreement": "The slab's 3 methods with dispersion agree on the sign, and span 0.10 eV.", "zero_point_term_to_add_eV": {"r²SCAN+rVV10": -0.01}}, {"quantity": "desorption energy of what leaves", "definition": "The energy of the products apart less that of the path's end. It includes the surface's relaxation afterwards, and no barrier to it was searched for.", "eV": {"r²SCAN+rVV10": 0.41, "HSE06-D3(BJ)": 0.46, "rev-vdW-DF2": 0.37, "RPBE": -0.18}, "agreement": "The slab's 3 methods with dispersion agree on the sign, and span 0.09 eV, or 22% of r²SCAN+rVV10's value. RPBE, without dispersion, has the opposite sign to r²SCAN+rVV10."}], "rate_constants": {"about": "log₁₀ of rates in s⁻¹ over one saddle at one site, by harmonic transition-state theory. Each takes its method's energies, and r²SCAN+rVV10's quantum vibrations of the atoms that the zero-point terms cover, with those under 50 cm⁻¹ raised to that. The spread is that of the methods with dispersion. It isn't the whole error, since tunnelling, other paths, anharmonic motion and the other atoms' entropy are left out. None is given where a barrier is too low for the theory, or from a molecule that the method binds by under 3kT. They haven't been checked against measurements, and aren't rates of growth or etching.", "tables": [{"of": "From the surface before the step over the saddle.", "rates": [{"celsius": 100, "log10_per_second": {"r²SCAN+rVV10": 3.9, "HSE06-D3(BJ)": 3.0, "rev-vdW-DF2": 4.7, "RPBE": 4.6}, "spread_in_decades": 1.7}, {"celsius": 200, "log10_per_second": {"r²SCAN+rVV10": 5.9, "HSE06-D3(BJ)": 5.2, "rev-vdW-DF2": 6.5, "RPBE": 6.4}, "spread_in_decades": 1.3}, {"celsius": 300, "log10_per_second": {"r²SCAN+rVV10": 7.1, "HSE06-D3(BJ)": 6.6, "rev-vdW-DF2": 7.7, "RPBE": 7.6}, "spread_in_decades": 1.1}, {"celsius": 400, "log10_per_second": {"r²SCAN+rVV10": 8.0, "HSE06-D3(BJ)": 7.6, "rev-vdW-DF2": 8.5, "RPBE": 8.4}, "spread_in_decades": 0.9}]}, {"of": "Backwards from the path's end over the saddle. The molecule can desorb instead, so this doesn't rank gases by how readily they react.", "rates": [{"celsius": 100, "log10_per_second": {"r²SCAN+rVV10": 2.8, "HSE06-D3(BJ)": 1.7, "rev-vdW-DF2": 2.3, "RPBE": null}, "spread_in_decades": 1.1}, {"celsius": 200, "log10_per_second": {"r²SCAN+rVV10": 4.8, "HSE06-D3(BJ)": 4.0, "rev-vdW-DF2": 4.4, "RPBE": null}, "spread_in_decades": 0.8}, {"celsius": 300, "log10_per_second": {"r²SCAN+rVV10": 6.1, "HSE06-D3(BJ)": 5.4, "rev-vdW-DF2": 5.8, "RPBE": null}, "spread_in_decades": 0.7}, {"celsius": 400, "log10_per_second": {"r²SCAN+rVV10": 7.1, "HSE06-D3(BJ)": 6.5, "rev-vdW-DF2": 6.7, "RPBE": null}, "spread_in_decades": 0.6}]}]}, "notes": ["HSE06-D3(BJ)'s exact exchange is on VASP's coarser grid (PRECFOCK = Fast). "], "states": {"about": "All of these are r²SCAN+rVV10's, unless a key names another method. An atom's number is its place in the cell, and a bonded neighbour is any atom within about 1.3 times the sum of the covalent radii, which at a saddle can be a mere contact. Energies count from the surface before the step, with any arriving gas far away. An imaginary wavenumber is from DFT's curvature along a direction that the optimiser's model gave, so its size is roughly a lower limit. Stiff vibrations are the harmonic ones above 1300 cm⁻¹, of the atoms around the reacting bonds alone. A slab's gap and edges are those of the whole thin slab at its k-points, surface states and underside included, so they aren't the material's own. Where a molecule has no bound empty level, its LUMO is a state of its box. The dipole is the whole cell's, and is positive where its positive end is on top. Bader's charges are from VASP's smooth valence density, in basins that critic2 found, and in tests lay up to 0.23 e from those of our DFT code (about 6% of Si's, and 10% of H's). ", "in_order": [{"state": "the surface before the step", "is": "a minimum", "energy_eV": 0.0, "lengths_Å": {"H148–C171": 2.75, "O133–H148": 0.97, "Al154–C171": 2.0}, "bonded_neighbours_Å": {"O133": "H148 0.97, Al107 1.80, Al105 1.89", "H148": "O133 0.97", "Al154": "O114 1.77, O121 1.94, C158 2.00, C171 2.00", "C171": "H179 1.10, H180 1.10, C169 1.54, Al154 2.00"}, "bader_charges_e": {"O133": -1.52, "H148": 0.68, "Al154": 2.36, "C171": -0.56}, "gap_eV": {"r²SCAN+rVV10": 3.97, "HSE06-D3(BJ)": 4.54}, "band_edges_from_the_vacuum_eV": {"r²SCAN+rVV10": {"highest_filled": -5.14, "lowest_empty": -1.17}, "HSE06-D3(BJ)": {"highest_filled": -5.69, "lowest_empty": -1.15}}, "dipole_e_Å": 0.18}, {"state": "the path's start", "is": "a minimum", "energy_eV": 0.12, "lengths_Å": {"H148–C171": 2.02, "O133–H148": 0.97, "Al154–C171": 2.02}}, {"state": "the saddle", "is": "a saddle", "energy_eV": 0.79, "lengths_Å": {"H148–C171": 1.28, "O133–H148": 1.38, "Al154–C171": 2.23}, "angles_deg": {"O133–H148–C171": 166, "Al154–C171–H148": 68}, "imaginary_wavenumber_per_cm": 790, "bonded_neighbours_Å": {"O133": "Al107 1.75, Al105 1.85", "H148": "C171 1.28", "Al154": "O114 1.72, O121 1.84, C158 1.97, C171 2.23", "C171": "H179 1.10, H180 1.10, H148 1.28, C169 1.53, Al154 2.23"}, "bader_charges_e": {"O133": -1.54, "H148": 0.37, "Al154": 2.39, "C171": -0.51}, "gap_eV": {"r²SCAN+rVV10": 4.42, "HSE06-D3(BJ)": 5.18}, "dipole_e_Å": 0.58}, {"state": "the path's end", "is": "a minimum", "energy_eV": -0.03, "lengths_Å": {"H148–C171": 1.09, "O133–H148": 2.95, "Al154–C171": 4.7}, "bonded_neighbours_Å": {"O133": "Al107 1.73, Al105 1.81", "H148": "C171 1.09", "Al154": "O114 1.72, O121 1.83, O128 1.85, C158 1.94", "C171": "H148 1.09, H180 1.09, H179 1.10, C169 1.52"}, "bader_charges_e": {"O133": -1.6, "H148": -0.02, "Al154": 2.4, "C171": 0.06}, "gap_eV": {"r²SCAN+rVV10": 4.0, "HSE06-D3(BJ)": 4.76}, "dipole_e_Å": 0.35, "other_bonds_since_the_reactants": "O128–Al154 formed, and Al100–O128 parted"}, {"state": "the surface after the step", "is": "a minimum", "stiff_vibrations_per_cm": [1421, 2984, 3035, 3461], "bonded_neighbours_Å": {"O133": "Al107 1.73, Al105 1.81", "Al154": "O114 1.72, O121 1.83, O128 1.85, C158 1.94"}, "bader_charges_e": {"O133": -1.61, "Al154": 2.4}, "gap_eV": {"r²SCAN+rVV10": 4.01, "HSE06-D3(BJ)": 4.79}, "band_edges_from_the_vacuum_eV": {"r²SCAN+rVV10": {"highest_filled": -4.87, "lowest_empty": -0.87}, "HSE06-D3(BJ)": {"highest_filled": -5.66, "lowest_empty": -0.87}}, "dipole_e_Å": 0.37, "other_bonds_since_the_reactants": "O128–Al154 formed, and Al100–O128 parted"}, {"state": "the leaving gas", "is": "a molecule of C₄H₁₀", "lengths_Å": {"H148–C171": 1.09}, "stiff_vibrations_per_cm": [1330, 1390, 1484, 1485, 2988, 3006, 3076, 3088], "bonded_neighbours_Å": {"H148": "C171 1.09", "C171": "H180 1.09, H148 1.09, H179 1.10, C169 1.53"}, "bader_charges_e": {"H148": -0.07, "C171": 0.2}, "homo_lumo_gap_eV": {"r²SCAN+rVV10": 7.72, "HSE06-D3(BJ)": 8.1}}]}, "structures": {"about": "Positions in Å of the reacting groups and the atoms that hold them, with the vacuum along +z. The slab is periodic in its plane, so two bonded atoms may be printed a cell apart. The minima and saddles are r²SCAN+rVV10's.", "the path's start": "Al105 -2.70 6.74 11.39; Al107 -0.91 4.65 11.71; O114 1.58 6.67 12.60; O121 0.61 4.38 12.84; O128 3.16 4.67 12.54; O133 -1.31 6.19 12.53; H148 -1.13 6.38 13.46; Al154 1.21 5.75 14.05; C158 2.48 5.00 15.39; C168 -1.21 6.73 17.52; C169 -0.98 5.92 16.25; C170 -2.33 5.48 15.68; C171 -0.16 6.70 15.20; H172 -1.80 6.18 18.26; H173 -0.26 7.02 17.98; H174 -1.75 7.66 17.28; H175 -0.42 5.01 16.53; H176 -2.22 4.89 14.76; H177 -2.89 4.88 16.40; H178 -2.94 6.36 15.45; H179 -0.80 7.51 14.80; H180 0.60 7.28 15.75", "the saddle": "Al105 -2.65 6.72 11.44; Al107 -0.95 4.70 11.74; O114 1.58 6.66 12.55; O121 0.60 4.32 12.84; O128 3.12 4.69 12.57; O133 -1.30 6.19 12.60; H148 -0.66 6.34 13.82; Al154 1.32 5.64 13.90; C158 2.39 5.06 15.45; C168 -0.89 6.34 17.46; C169 -0.97 5.73 16.07; C170 -2.42 5.42 15.69; C171 -0.33 6.64 15.02; H172 -1.34 5.68 18.21; H173 0.15 6.53 17.75; H174 -1.42 7.29 17.49; H175 -0.42 4.77 16.09; H176 -2.48 4.95 14.70; H177 -2.88 4.76 16.42; H178 -3.00 6.35 15.67; H179 -0.91 7.57 14.93; H180 0.63 7.04 15.39", "the path's end": "Al105 -2.65 6.72 11.44; Al107 -0.96 4.77 11.79; O114 1.65 6.56 12.49; O121 0.70 4.29 12.72; O128 3.29 4.60 12.87; O133 -1.32 6.27 12.58; H148 -0.68 7.86 14.98; Al154 1.83 5.35 13.70; C158 2.00 5.46 15.62; C168 -2.59 7.43 17.85; C169 -1.81 6.98 16.63; C170 -2.67 6.11 15.71; C171 -1.25 8.17 15.86; H172 -2.98 6.58 18.42; H173 -1.97 8.03 18.53; H174 -3.44 8.05 17.55; H175 -0.96 6.36 16.97; H176 -2.12 5.85 14.80; H177 -3.00 5.20 16.21; H178 -3.57 6.67 15.42; H179 -2.06 8.82 15.51; H180 -0.59 8.78 16.49"}, "run_times": ["search for the lowest product with the learned potential PET-MAD and D3(BJ), 2 runs (180 to 194 atoms): 612 to 1,038 s each on 16 vCPUs (AMD EPYC).", "first guesses at the step's saddles with the learned potential PET-MAD and D3(BJ), 2 runs (180 to 194 atoms): 940 to 1,256 s each on 16 vCPUs (AMD EPYC).", "relaxations with a learned potential, and not DFT, 2 runs (166 to 180 atoms): 19 to 52 s each on one shared H100.", "checks of the proposed structures with the learned potential PET-MAD and D3(BJ), 3 runs (180 to 194 atoms): 69 to 209 s each on 8 vCPUs (AMD EPYC).", "r²SCAN+rVV10 relaxation in VASP, with the learned potential PET-MAD choosing the steps, 12 runs (154 to 180 atoms): 351 to 1,033 s each on 32 vCPUs (AMD EPYC, Intel Xeon).", "r²SCAN+rVV10 single point in VASP, after a rough start in RPBE, 15 runs (154 to 180 atoms): 296 to 1,391 s each on 32 vCPUs (AMD EPYC, Intel Xeon).", "r²SCAN+rVV10 relaxation of a molecule in VASP, with the learned potential PET-MAD choosing the steps, 5 runs (14 to 40 atoms): 210 to 8,448 s each on 8 vCPUs (AMD EPYC).", "r²SCAN+rVV10 single point of a molecule in VASP, after a rough start in RPBE, 3 runs (14 to 40 atoms): 151 to 541 s each on 8 vCPUs (AMD EPYC, Intel Xeon).", "relaxations with the learned potential PET-MAD and D3(BJ), 2 runs (166 to 180 atoms): 219 to 375 s each on 16 vCPUs (AMD EPYC).", "search for the step's paths with the learned potential PET-MAD and D3(BJ) (180 atoms): 5,988 s on 16 vCPUs (Intel Xeon).", "searches for saddles and their ends with a learned potential, and not DFT, 3 runs (180 atoms): 31 to 202 s each on one shared H100.", "turning groups about their bonds, with no energies: 5 s on 4 vCPUs (AMD EPYC).", "r²SCAN+rVV10 search for saddles and their ends in VASP, with the learned potential PET-MAD choosing the steps (180 atoms): 11,456 s on 32 vCPUs (AMD EPYC).", "rev-vdW-DF2 single point in VASP, after a rough start in RPBE, 5 runs (166 to 180 atoms): 265 to 345 s each on 16 vCPUs (AMD EPYC).", "RPBE single point in VASP, after a rough start in RPBE, 5 runs (166 to 180 atoms): 203 to 343 s each on 16 vCPUs (AMD EPYC, Intel Xeon).", "HSE06-D3(BJ) single point in VASP, after a rough start in RPBE, 5 runs (166 to 180 atoms): 657 to 1,440 s each on 32 vCPUs (AMD EPYC, Intel Xeon).", "rev-vdW-DF2 single point of a molecule in VASP, after a rough start in RPBE (14 atoms): 58 s on 8 vCPUs (AMD EPYC).", "RPBE single point of a molecule in VASP, after a rough start in RPBE (14 atoms): 28 s on 8 vCPUs (AMD EPYC).", "HSE06-D3(BJ) single point of a molecule in VASP, after a rough start in RPBE (14 atoms): 37 s on 8 vCPUs (AMD EPYC).", "r²SCAN+rVV10 force constants by finite differences in VASP, 4 runs (166 to 180 atoms): 4,148 to 14,187 s each on 32 vCPUs (AMD EPYC, Intel Xeon).", "r²SCAN+rVV10 force constants by finite differences in VASP (14 atoms): 1,471 s on 8 vCPUs (AMD EPYC)."]}